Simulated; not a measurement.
{"material": "amorphous SiO₂/largely crystalline HfO₂ with an oxide layer of 75% Ga and 25% Tl", "family": "dipole layers between amorphous silica and largely crystalline hafnia", "design": {"dopant": "Tl", "codopant": "Ga", "share": 75}, "added_cations_1e14_per_cm2": {"Ga": 5.44, "Tl": 1.81}, "method": "Learned potentials made this structure. NEP89 quenched the two films, and PET-MAD relaxed them, and then, with every mass set to 25 u, melted the middle of the stack at 5000 K, held it at 3200 K for 4.5 ps, cooled it to 1400 K in 9 ps and then to 100 K, and relaxed it. r²SCAN at 500 eV (PAW, Γ point, dipole correction) then relaxed it for up to 12 steps, towards 0.12 eV/Å. Atoms tagged 0 stayed where the potentials put them, and those tagged 2 moved as one body. The undoped stacks' and crystalline oxides' values were calculated beforehand in the DFT code, with the same PAW files. A threshold shift is the vacuum step of a blank, which is the same stack with a layer of HfO₂, less this stack's.", "check_against_measurements": "This method missed its check: for six elements, differences between mean shifts were 0.32 V off, where 0.25 was allowed and predicting no change gives 0.44. That supports a large change's direction, and not its size. The other quantities are unchecked. No measured shift was compared for Ga. No measured shift was compared for Tl.", "limits": "There is no silicon channel, gate metal or fixed charge, and the layer was put at the interface by hand. The potentials have no explicit long-range electrostatics. PET-MAD's energies favour large dipoles more than r²SCAN's do, so it probably exaggerates differences between layers. The slab's free faces can set its gap. The melt's height is fixed by an assumed volume for each oxide, which the added thickness mostly repeats.", "note": "This is one small glass. Its step scatters from glass to glass by 0.6 to 1.2 V, depending on the layer, so only the mean of many is a prediction. A state's shares are as the DFT code divides it among the atoms, and another division would give other shares.", "zero_of_the_shifts": "The blank only adds HfO₂ to HfO₂, which should shift nothing, yet its vacuum step lies 0.26 ± 0.05 V from that of the stack with no layer, for an unknown cause. So the zero of these shifts is unsure by about that much, and those from the blank were mostly more negative than the measured ones.", "threshold_shift_of_all_cells_V": {"mean": -0.435, "standard_error": 0.077, "cells": 125, "mean_from_the_stack_with_no_layer": -0.174}, "r2SCAN": {"vacuum_step_hafnia_less_silica_eV": -1.409, "slab_gap_eV": 4.08, "highest_filled_state_shares": {"Si": 0.0, "O": 0.95, "Hf": 0.04, "Tl": 0.0, "Ga": 0.0}, "lowest_empty_state_shares": {"Si": 0.01, "O": 0.44, "Hf": 0.06, "Tl": 0.34, "Ga": 0.14}, "threshold_shift_V": -0.217, "largest_force_left_eV_per_angstrom": 0.046, "dopants": {"Ga": {"effective_coordination_number": 3.83, "oxygen_bond_angstrom": 1.835, "share_of_its_oxygens_on_Si": 0.56, "share_of_its_oxygens_on_Hf": 0.39}, "Tl": {"effective_coordination_number": 5.08, "oxygen_bond_angstrom": 2.858, "share_of_its_oxygens_on_Si": 0.33, "share_of_its_oxygens_on_Hf": 0.58}}, "Si_O_Si_bridges": 42, "oxygens_on_one_Si": 12, "O_O_bonds": 0}, "structure_from_the_learned_potentials": {"cell_angstrom": [10.5, 10.5, 29.0], "elements": "Si Si O O Si O O Si O Si Si Si O O O O Si Si O O O O Si O O O O O Si O Si O O O O O Si O Si O Si O O O O O O O O O Si O Si Si Si Si O Si O O O O O Si Si O O O O O O Si O O O O O O Hf O O O O O Hf O O Hf O Hf O O Hf O O O Hf Hf O Hf Hf O O Hf O O O O Hf Hf O Hf Hf Hf O O O O Hf O O O O O O O Hf O Hf Hf O O Hf O O O O Hf Hf Hf O Hf O O Tl O Ga O O Ga O Ga O Ga Tl O Ga Ga O O O O", "tags": "100111101110010111010010101001011010100111000111111010001110000100111010112212212112222221111121121222211212222121211112221111112122212121211122111111111111111111", "positions_angstrom": [[6.971, 6.899, 14.626], [10.06, 7.42, 6.407], [2.42, 7.739, 7.545], [3.653, 8.16, 9.876], [8.186, 9.79, 10.905], [0.926, 3.29, 9.766], [6.357, 5.589, 10.402], [6.4, 3.985, 6.953], [7.506, 0.756, 10.901], [9.271, 3.83, 11.962], [8.182, 3.041, 16.254], [7.18, 6.887, 6.101], [9.618, 8.591, 7.459], [9.856, 5.063, 12.821], [2.889, 2.609, 8.47], [0.801, 9.13, 9.79], [1.308, 2.439, 11.145], [7.339, 4.384, 9.779], [6.654, 5.325, 6.011], [0.359, 6.609, 14.645], [2.307, 5.9, 5.75], [6.117, 7.909, 5.37], [4.889, 5.343, 11.101], [0.992, 3.598, 6.944], [4.058, 4.422, 10.082], [8.722, 7.001, 5.541], [10.338, 7.428, 12.034], [6.251, 1.048, 8.517], [8.091, 9.01, 7.824], [7.819, 5.981, 18.092], [3.432, 8.661, 8.396], [1.646, 0.879, 10.711], [6.664, 3.724, 16.298], [0.709, 1.144, 8.391], [5.037, 4.29, 12.344], [4.889, 4.062, 7.523], [9.868, 6.581, 13.345], [2.571, 5.163, 8.224], [4.986, 8.916, 5.995], [2.027, 8.596, 11.964], [1.486, 0.047, 9.308], [9.679, 9.799, 11.589], [0.806, 8.001, 5.503], [0.138, 6.085, 7.168], [6.625, 2.439, 6.372], [4.892, 1.314, 10.921], [6.563, 3.049, 10.195], [8.433, 7.074, 13.92], [10.407, 2.666, 11.944], [8.789, 4.411, 10.486], [3.519, 8.134, 11.468], [2.778, 10.134, 8.388], [0.467, 8.766, 11.364], [1.266, 2.675, 8.278], [3.678, 4.028, 8.59], [6.469, 0.862, 6.892], [4.032, 6.584, 11.724], [6.073, 8.931, 12.742], [2.788, 2.792, 17.993], [7.447, 4.266, 8.153], [7.717, 10.283, 6.836], [4.834, 8.659, 7.601], [3.55, 8.438, 5.308], [6.275, 1.473, 10.103], [1.484, 5.181, 6.998], [7.299, 7.582, 7.586], [2.555, 2.842, 12.105], [8.178, 9.371, 9.361], [7.182, 8.713, 11.586], [5.354, 0.035, 5.968], [6.618, 10.084, 13.669], [2.321, 7.546, 5.931], [2.534, 7.811, 20.062], [3.732, 3.283, 15.349], [3.624, 4.299, 23.64], [6.07, 7.793, 23.688], [10.295, 4.372, 19.754], [6.39, 6.042, 21.876], [7.506, 0.794, 22.156], [6.475, 5.377, 14.499], [3.669, 6.038, 21.68], [5.832, 0.924, 16.17], [2.538, 6.116, 18.137], [8.923, 9.541, 21.679], [7.507, 4.293, 22.162], [8.877, 7.794, 23.637], [3.623, 0.794, 23.631], [2.258, 7.791, 22.158], [6.065, 0.789, 23.681], [1.338, 4.328, 18.418], [5.063, 0.722, 19.736], [9.151, 4.241, 15.931], [9.149, 9.516, 19.535], [8.278, 1.831, 15.213], [8.871, 0.796, 23.632], [5.301, 9.46, 17.926], [1.287, 7.794, 18.452], [10.171, 6.041, 23.265], [10.326, 7.734, 19.827], [2.258, 4.293, 22.162], [4.923, 9.539, 23.26], [6.388, 2.544, 21.874], [1.143, 9.542, 21.878], [6.503, 4.4, 18.393], [10.281, 0.721, 19.797], [6.069, 4.288, 23.692], [5.421, 2.553, 18.108], [8.917, 2.547, 21.68], [4.92, 6.04, 23.268], [2.255, 0.793, 22.16], [3.668, 2.549, 21.681], [9.138, 6.057, 19.566], [7.51, 7.791, 22.161], [3.96, 2.531, 19.605], [1.139, 6.041, 21.871], [7.764, 0.85, 19.936], [2.606, 9.386, 18.035], [7.784, 7.783, 19.953], [9.28, 2.494, 19.571], [8.875, 4.299, 23.638], [3.671, 9.539, 21.675], [1.138, 2.542, 21.87], [2.535, 0.814, 19.916], [5.085, 7.755, 19.717], [2.55, 4.279, 20.058], [0.047, 6.138, 17.763], [1.26, 0.659, 18.259], [0.105, 9.468, 18.004], [10.17, 9.541, 23.267], [3.97, 6.053, 19.57], [0.82, 7.789, 23.688], [0.814, 0.793, 23.689], [4.92, 2.542, 23.266], [5.062, 4.305, 19.855], [0.818, 4.289, 23.688], [5.3, 5.97, 17.948], [3.627, 7.792, 23.63], [3.968, 9.471, 19.549], [10.169, 2.542, 23.264], [6.568, 7.739, 18.106], [1.764, 0.958, 16.279], [6.479, 0.614, 18.254], [6.394, 9.54, 21.868], [8.917, 6.044, 21.679], [3.621, 5.812, 15.005], [6.815, 7.539, 16.09], [6.526, 3.952, 13.45], [1.396, 4.317, 16.286], [0.29, 2.515, 18.156], [10.463, 5.448, 15.977], [7.975, 3.26, 12.704], [5.151, 2.637, 16.193], [5.888, 7.617, 13.641], [4.338, 2.483, 12.201], [3.722, 9.669, 15.64], [8.11, 2.489, 17.841], [2.199, 2.677, 16.105], [6.79, 1.071, 14.534], [7.785, 4.222, 19.995], [5.613, 2.317, 13.745], [7.806, 9.537, 18.03], [4.563, 9.152, 12.16]]}, "structure_after_r2SCAN": {"cell_angstrom": [10.5, 10.5, 29.0], "elements": "Si Si O O Si O O Si O Si Si Si O O O O Si Si O O O O Si O O O O O Si O Si O O O O O Si O Si O Si O O O O O O O O O Si O Si Si Si Si O Si O O O O O Si Si O O O O O O Si O O O O O O Hf O O O O O Hf O O Hf O Hf O O Hf O O O Hf Hf O Hf Hf O O Hf O O O O Hf Hf O Hf Hf Hf O O O O Hf O O O O O O O Hf O Hf Hf O O Hf O O O O Hf Hf Hf O Hf O O Tl O Ga O O Ga O Ga O Ga Tl O Ga Ga O O O O", "tags": "100111101110010111010010101001011010100111000111111010001110000100111010112212212112222221111121121222211212222121211112221111112122212121211122111111111111111111", "positions_angstrom": [[6.925, 6.756, 14.633], [10.06, 7.42, 6.407], [2.42, 7.739, 7.545], [3.669, 8.139, 9.867], [8.16, 9.73, 10.908], [0.923, 3.282, 9.77], [6.352, 5.539, 10.418], [6.4, 3.985, 6.953], [7.446, 0.682, 10.937], [9.256, 3.779, 11.972], [8.068, 2.828, 16.257], [7.18, 6.887, 6.101], [9.618, 8.591, 7.459], [9.886, 5.004, 12.806], [2.889, 2.609, 8.47], [0.796, 9.11, 9.801], [1.29, 2.415, 11.14], [7.335, 4.346, 9.785], [6.654, 5.325, 6.011], [0.324, 6.456, 14.723], [2.307, 5.9, 5.75], [6.117, 7.909, 5.37], [4.888, 5.288, 11.12], [0.992, 3.598, 6.944], [4.057, 4.383, 10.088], [8.722, 7.001, 5.541], [10.354, 7.415, 12.139], [6.251, 1.048, 8.517], [8.091, 9.01, 7.824], [7.658, 5.722, 18.091], [3.432, 8.661, 8.396], [1.628, 0.857, 10.712], [6.529, 3.472, 16.268], [0.709, 1.144, 8.391], [5.03, 4.217, 12.352], [4.889, 4.062, 7.523], [9.866, 6.5, 13.394], [2.571, 5.163, 8.224], [4.986, 8.916, 5.995], [2.035, 8.564, 11.945], [1.474, 0.032, 9.307], [9.655, 9.739, 11.585], [0.806, 8.001, 5.503], [0.138, 6.085, 7.168], [6.625, 2.439, 6.372], [4.854, 1.285, 10.89], [6.576, 3.002, 10.2], [8.41, 6.926, 13.971], [10.383, 2.609, 11.933], [8.782, 4.363, 10.5], [3.524, 8.087, 11.458], [2.778, 10.134, 8.388], [0.462, 8.724, 11.38], [1.266, 2.675, 8.278], [3.678, 4.028, 8.59], [6.469, 0.862, 6.892], [4.015, 6.53, 11.708], [6.101, 8.792, 12.709], [2.645, 2.548, 17.978], [7.447, 4.266, 8.153], [7.717, 10.283, 6.836], [4.834, 8.659, 7.601], [3.55, 8.438, 5.308], [6.257, 1.433, 10.109], [1.484, 5.181, 6.998], [7.299, 7.582, 7.586], [2.534, 2.812, 12.103], [8.186, 9.384, 9.349], [7.174, 8.588, 11.513], [5.354, 0.035, 5.968], [6.748, 9.912, 13.612], [2.321, 7.546, 5.931], [2.389, 7.538, 20.051], [3.6, 2.979, 15.315], [3.478, 4.02, 23.63], [5.924, 7.514, 23.678], [10.147, 4.1, 19.751], [6.244, 5.762, 21.865], [7.36, 0.514, 22.145], [6.423, 5.236, 14.553], [3.523, 5.759, 21.669], [5.75, 0.661, 16.118], [2.389, 5.844, 18.127], [8.777, 9.262, 21.668], [7.361, 4.013, 22.151], [8.731, 7.514, 23.626], [3.477, 0.515, 23.62], [2.112, 7.511, 22.147], [5.919, 0.51, 23.67], [1.182, 4.054, 18.414], [4.919, 0.462, 19.724], [9.012, 4.059, 15.988], [9.001, 9.244, 19.528], [8.214, 1.64, 15.204], [8.725, 0.516, 23.622], [5.139, 9.208, 17.908], [1.13, 7.52, 18.453], [10.025, 5.762, 23.254], [10.181, 7.458, 19.833], [2.112, 4.013, 22.152], [4.777, 9.26, 23.249], [6.242, 2.264, 21.863], [0.997, 9.263, 21.867], [6.354, 4.134, 18.375], [10.135, 0.446, 19.792], [5.923, 4.009, 23.681], [5.263, 2.282, 18.069], [8.771, 2.267, 21.669], [4.774, 5.761, 23.257], [2.109, 0.514, 22.15], [3.522, 2.27, 21.671], [8.989, 5.784, 19.556], [7.364, 7.512, 22.151], [3.815, 2.264, 19.588], [0.993, 5.762, 21.86], [7.615, 0.589, 19.916], [2.449, 9.109, 18.023], [7.638, 7.512, 19.945], [9.132, 2.224, 19.564], [8.729, 4.02, 23.627], [3.525, 9.26, 21.665], [0.992, 2.263, 21.86], [2.388, 0.544, 19.892], [4.935, 7.489, 19.699], [2.4, 4.005, 20.045], [-0.102, 5.868, 17.773], [1.101, 0.367, 18.247], [-0.059, 9.188, 18.0], [10.024, 9.261, 23.256], [3.821, 5.784, 19.553], [0.674, 7.51, 23.677], [0.668, 0.514, 23.679], [4.774, 2.262, 23.256], [4.92, 4.033, 19.832], [0.672, 4.01, 23.677], [5.141, 5.705, 17.92], [3.481, 7.513, 23.619], [3.816, 9.209, 19.534], [10.023, 2.263, 23.254], [6.421, 7.484, 18.104], [1.644, 0.69, 16.285], [6.326, 0.347, 18.236], [6.248, 9.261, 21.857], [8.771, 5.764, 21.669], [3.572, 5.551, 15.146], [6.709, 7.376, 16.095], [6.491, 3.829, 13.48], [1.267, 4.055, 16.274], [0.142, 2.236, 18.152], [10.364, 5.218, 15.966], [7.972, 3.22, 12.735], [5.037, 2.363, 16.147], [5.898, 7.47, 13.591], [4.305, 2.427, 12.187], [3.563, 9.438, 15.622], [7.966, 2.251, 17.829], [2.073, 2.414, 16.109], [6.734, 0.889, 14.506], [7.634, 3.943, 19.978], [5.58, 2.178, 13.727], [7.654, 9.275, 18.036], [4.587, 9.077, 12.167]]}, "run_times": ["melt and quench of 2 cells with the learned potential PET-MAD, 64 runs (162 atoms): 3,101 to 7,456 s each on 4 vCPUs (AMD EPYC, Intel Xeon).", "r²SCAN relaxation, 126 runs (162 atoms): 112 to 1,014 s each on 16 vCPUs (AMD EPYC, Intel Xeon).", "HSE06 single point, 4 runs (162 atoms): 435 to 557 s each on 16 vCPUs (AMD EPYC)."]}